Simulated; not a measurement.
{"formula": "Zr6RhTe2", "space_group": "P-62m", "property": "dilute substitutional solute", "of": {"solute": "Si"}, "method": {"name": "r²SCAN supercell, relaxed in a fixed cell and corrected for its strain", "program": "dft", "known_error": "In pure non-magnetic metals, plain r²SCAN missed 22 measured heats of solution by 0.13 eV on average and up to 0.5, 32 changes of volume by 0.6 Å³ and up to 3.8, with transition metals' the worst, and 18 bindings with a vacancy by 0.07 eV and up to 0.2, and all three heats at saturation were 0.3 to 0.7 eV too high; no compound was checked."}, "notes": ["One atom of Si took the place of one of Te or Rh or Zr in a supercell of 54 atoms that repeats every 10.7 Å, and the atoms were relaxed in the fixed cell. Each of four unlike sites was calculated.", "An element's sites are numbered in the order in which the structure lists them.", "The values leave out spin–orbit coupling."], "structure": {"cell": {"a": 7.829, "c": 3.682}, "sites": [["Zr", "3f", 0.4083, 0, 0], ["Zr", "3g", 0.7538, 0, 0.5], ["Rh", "1a", 0, 0, 0], ["Te", "2d", "1/3", "2/3", 0.5]], "relaxed_in": "r²SCAN", "starting_structure": "a calculated one, made by putting other elements into a structure from the Materials Project or the Crystallography Open Database and relaxing it with the learned potential PET-OMat"}, "values": {"replaces": "Te", "heat_of_solution_from_its_element_eV": -2.41, "chemical_potential_of_the_replaced_atom_for_that_heat_from_its_element_eV": -2.42, "heat_of_solution_at_saturation_eV": 0.07, "change_of_volume_Å3_per_solute_atom": -8.0}, "ground_state": {"method": "r²SCAN", "program": "dft", "energy_above_hull_meV_per_atom": 0, "magnetic_order": "none"}, "notes_on_the_results": {"notes": ["Its heat of solution on Te is −2.41 eV, counted from Si (space group Fd-3m), so dissolving it gives off heat. That is for the growth of the host that favours the solute most, with a chemical potential, counted from the element at 0 K, of −2.42 eV for Te, in equilibrium with elemental Zr and solid Zr₇Rh₃ from Alexandria. The heat would be −2.02 eV on Rh, 0.73 eV on Zr2 and 1.34 eV on Zr1, in the growth that favours each. So those differences needn't be site preferences. The Si prefers the site of Te to that of Rh by 0.62 eV where the host is grown poorest in Te, the site of Te to that of Rh by 0.28 eV where it is poorest in Rh, and the site of Te to that of Rh by 0.33 eV where it is poorest in Zr. At saturation the heat on Te is 0.07 eV, with chemical potentials, counted from the elements at 0 K, of −2.44 eV for Si and −2.38 eV for Te, in equilibrium with solid ZrRh from the Materials Project, solid Zr₇Rh₃ from Alexandria and solid Zr₂Si from the Materials Project. That heat depends on how stable solid Zr₇Rh₃ really is, for which only a predicted structure was used. The higher the heat at saturation, the less dissolves.", "With the Si on Te, relaxing moves the nearest atoms: 9 Zr by 0.10 Å inwards on average. The Si stays on the site, and as nearest neighbours has 9 Zr at 2.89 to 2.93 Å. By the cell's stress and the host's bulk modulus, each atom of Si would shrink the crystal by 8.0 Å³, or 37% of a mean atom's volume. For the fixed cell's strain, 0.01 eV has been taken off its energy there. This state has no moments, and no run started with one on the solute.", "On Rh the Si would change the volume by −1.0 Å³, and has 9 Zr at 2.71 to 3.04 Å. On Zr2 it would change the volume by −6.2 Å³, and has 2 Rh at 2.37 to 2.50 Å, 6 Zr at 3.06 to 3.27 Å and 2 Te at 3.31 Å. On Zr1 it would change the volume by +4.3 Å³, ends 1.15 Å off the site, and has 1 Rh at 2.41 Å and 4 Zr at 2.71 Å.", "No site between the atoms was calculated. Each cell was relaxed again after the Si had been pushed 0.3 Å off its place, so that no symmetry could hold it. That gained no more than 0.02 eV. A lower form may still have been missed. Zero-point motion and the entropy of vibrations are left out."]}, "run_times": {"this_property": ["Choice of a supercell: 3 s on 16 vCPUs (AMD EPYC).", "r²SCAN single point, 11 runs: from 35 s (9 atoms, 1,050 k-points) to 6.4 min (54 atoms, 175 k-points) on 16 vCPUs, summing to 33 min.", "r²SCAN relaxation in a fixed cell, 12 runs (54 atoms, 3×3×3 k-mesh): from 35 s (5 steps) to 6.7 min (11 steps) on 16 vCPUs, summing to 27 min.", "Together these used 16 vCPU-hours.", "Its runs, timed or not, include those on the perfect crystal, but not any shared ones behind its elements' energies and its competing phases."]}}